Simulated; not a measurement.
{"formula": "Lu3Mg2VS8", "space_group": "R-3m", "property": "magnetic ground state among collinear orders", "method": {"name": "r²SCAN", "program": "dft", "known_error": "On insulators without a U in our tests, it told rightly whether a magnet has a net moment or is an antiferromagnet in 124 of 135, missed measured ordered moments by 0.4 μB on average, and gave an order to 9 of 22 that really have none. Its competing phases and elements may have used any of our builds. Put on one zero, their energies agreed within 0.13 meV per atom in nine of ten, but about one magnetic run in fifty ended in another state."}, "notes": ["The moments are spins alone, and a site's is that within a sphere whose radius is about 0.4 of its atom's shortest bond."], "caution": "Some of these results are doubtful; see the notes after them.", "structure": {"cell": {"a": 7.657, "c": 18.511}, "sites": [["Lu", "9d", 0.5, 0, 0.5], ["Mg", "6c", 0, 0, 0.375], ["V", "3a", 0, 0, 0], ["S", "6c", 0, 0, 0.2444], ["S", "18h", 0.1539, 0.8461, 0.0797]], "relaxed_in": "r²SCAN", "starting_structure": "a calculated one from the Alexandria database"}, "values": {"magnetic_order": "antiferromagnetic", "kind_of_order_is_decided_in_this_method": true, "net_moment_μB_per_formula_unit": 0.0, "site_moments_μB": {"V": [1.78, -1.78]}, "list_of_orders_from_another_structure_or_filling": [{"order": "the ground state's order (spins opposed in 2/3 of the V–V pairs at 7.58 Å)", "energy_meV_per_magnetic_atom": -148}, {"order": "spins opposed in 1/3 of the V–V pairs at 7.58 Å", "energy_meV_per_magnetic_atom": -141}, {"order": "parallel spins", "energy_meV_per_magnetic_atom": 0}, {"order": "spins opposed in all of the V–V pairs at 7.58 Å", "energy_meV_per_magnetic_atom": 43}]}, "ground_state": {"method": "r²SCAN", "program": "dft", "energy_above_hull_meV_per_atom": 39}, "notes_on_the_results": {"notes": ["By their coarse meshes of k-points, the list's energies can be several meV off.", "Spins are opposed in 2/3 of the V–V pairs at 7.59 Å and in 2/3 at 7.66 Å. The spins form alternating (012) layers, 5.4 Å apart. With its spins parallel, the net moment is 2.00 μB per formula unit, which counts the spin outside the spheres too.", "This is the lowest state found from seven collinear starts. The list's distances and energies, per V, are from rougher runs with fewer k-points, on the structure to which parallel spins first relaxed. With the two compared states relaxed and with the full k-points, this state lies 2.5 meV per V below parallel spins. The list leaves out the state without moments, which lies at +1187. In the list, the states at 0 and +43 are metals.", "Parallel spins gain 147 meV per V on leaving the crystal's symmetry, under which the electrons share a degenerate level's orbitals equally. That comes from filling some of those orbitals rather than others, together with the distortion, and mostly from the filling if the atoms hardly move. The comparison of the orders allows for it.", "In its magnetic order, a distortion strains the crystal by up to 0.3% and shifts atoms by up to 0.02 Å, which is averaged out in the structure that is given. Before that averaging, V has 6 S (4 at 2.51 and 2 at 2.54 Å).", "The list is from before parallel spins gained 147 meV per V, so its differences hold much of that gain, and aren't couplings of the spins.", "Without a U, the gap in r²SCAN of a compound with moments on an open d shell can be several times too narrow."]}}